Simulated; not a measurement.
{"formula": "La5MgCo2", "space_group": "Immm", "property": "magnetic ground state among collinear orders", "method": {"name": "r²SCAN", "program": "dft", "known_error": "On metals of V to Ni other than oxides and halides in our tests, it told rightly whether a magnet has a net moment or is an antiferromagnet in 82 of 96, made strong magnets' net moments 14% too large on average, and gave moments to 13 of 22 that have no magnetic order. Its competing phases and elements may have used any of our builds. Put on one zero, their energies agreed within 0.13 meV per atom in nine of ten, but about one magnetic run in fifty ended in another state."}, "notes": ["r²SCAN puts the magnetic metals Cr, Fe and Co too low in energy beside many of their compounds, so one that has been made can seem unstable, most of all where that element is among its competing phases."], "values": {"magnetic_order": "none", "kind_of_order_is_decided_in_this_method": true, "net_moment_μB_per_formula_unit": 0.0}, "structure": {"cell": {"a": 4.159, "b": 7.353, "c": 15.228}, "sites": [["La", "2a", 0, 0, 0], ["La", "8l", 0, 0.2457, 0.3447], ["Mg", "2d", 0.5, 0, 0.5], ["Co", "4i", 0, 0, 0.1774]], "relaxed_in": "r²SCAN", "starting_structure": "a calculated one from the Alexandria database"}, "ground_state": {"method": "r²SCAN", "program": "dft", "energy_above_hull_meV_per_atom": 115}, "notes_on_the_results": {"notes": ["No lower state came from starting with parallel or opposed spins."]}}